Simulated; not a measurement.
{"material": "VNi₂ on α-Ga₂O₃(0001)", "family": "contacts to zinc oxide and gallium oxide", "design": {"semiconductor": "alpha-Ga2O3", "face": "(0001)", "contact": "VNi2"}, "name": "VNi₂ on α-Ga₂O₃(0001)", "semiconductor": "alpha-Ga2O3", "semiconductor_face": "(0001)", "contact": "VNi2", "contact_structure": "relaxed from COD 1523674", "contact_space_group": "Immm", "spin": "none, so any magnetic order is left out", "terminating_element": null, "segregated_element": null, "method": "Periodic cells of alternating semiconductor and contact, each with two interfaces and its own orientation of the contact, which takes the strain. The learned potential PET-MAD chose each cell's endings and arrangement. Our DFT code then relaxed all but the semiconductor's middle in r²SCAN (PAW, 480 eV). A barrier joins r²SCAN's Fermi level to the bulk's HSE06 band edges through the electrostatic potential in that middle, with spin–orbit coupling in the valence edge. It and the interface energy are means of the cell's two interfaces. The interface energy is against the bulk semiconductor and the strained contact, whose strain energy is the learned potential's, at the chemical potentials given, which are in the middle of any range that is left free, and against the pure element for any added atoms. That with no reservoir has each cell at the potentials that favour it least, of those that the two crystals allow. A relaxation has settled once its forces are under 0.12 eV/Å and the next step promises under 0.03 eV, or once they are under 0.35 eV/Å and two steps have gained under 0.03 eV.", "check_against_measurements": {"summary": "This method failed its comparison with measurements on such contacts. Against published electron barriers of 28 contacts on ZnO and β-Ga₂O₃, it was 0.57 eV off (root mean square), and 0.28 eV too low on average. The difference between two contacts was 0.75 eV off, which is worse than the 0.25 eV of predicting none, as it makes barriers vary with the metal far more than measured ones do. Compounds and interface energies are unchecked. That comparison came before the search was made to favour stoichiometric faces, and a rerun of most of its cases was still worse than predicting none. The calculated gaps of ZnO and β-Ga₂O₃ are only 2.50 and 4.19 eV, against a measured 3.35 (as quoted in Allen's thesis, University of Canterbury, 2008) and 4.88 (as quoted by Mock et al., Physical Review B 96, 245205, 2017), so hole barriers are probably too low. So these values are this method's, and aren't known to be a real contact's.", "properties": {}}, "notes": ["every interface is clean and at 0 K; the search lets the outer 3 to 4 Å of each crystal mix, which for a reactive metal can take up most or all of the contact, as that may be only 11 Å thick", "the search is short and can miss the lowest arrangement, and the barriers have no image lowering or band bending", "the k-mesh is shifted to leave out the zone's centre, so states at a band's very edge aren't sampled; a negative barrier means that the Fermi level lies in the band, and its size is rough", "VASP supplied the band edges' small steps from the k-mesh to the true extrema, and the spin–orbit shift", "in choosing the cells, any more or less O than a stoichiometric face has was priced at whichever end of the semiconductor's range of chemical potentials favours it least"], "caution": "Some of these results are doubtful; see the notes after them.", "electron_barrier_eV": 0.39, "hole_barrier_eV": 4.24, "hse06_band_gap_eV": 4.62, "interface_energy_J_per_m2": 1.54, "interface_energy_with_no_reservoir_J_per_m2": 1.9, "values_are": "means over the cells", "cells_without_a_result": 0, "barrier_standard_error_eV": 0.24, "barrier_standard_error_is": "from the difference between a cell's two interfaces", "chemical_potentials_against_the_elements_eV": {"Ga": -2.59, "O": -1.72, "V": -0.34, "Ni": -0.17}, "cells": [{"contact_face": "(011)", "contact_strains_percent": [3.7, -0.4], "area_angstrom2": 43.0, "formula": "Ga36Ni30O54V21", "electron_barrier_eV": -0.0, "hole_barrier_eV": 4.63, "interface_energy_J_per_m2": 1.46, "rough_electron_barriers_at_the_semiconductors_upper_and_lower_faces_from_the_field_in_its_middle_eV": [-0.7, 0.69], "k_mesh": [6, 4, 1], "largest_force_eV_per_angstrom": 0.1, "relaxation_settled": true, "thickest_mixed_layer_angstrom": 2.4, "contact_atoms": 51, "contact_atoms_over_3.6_angstrom_from_the_semiconductors": 24, "structure_from_the_learned_potential": {"lattice_angstrom": [[4.984, 0.0, 0.0], [0.0, 8.633, 0.0], [0.166, -4.093, 34.416]], "species": ["V", "V", "V", "V", "Ni", "Ni", "Ni", "Ni", "Ni", "Ni", "Ni", "Ga", "V", "V", "V", "V", "Ga", "O", "O", "O", "O", "O", "O", "Ga", "Ga", "Ga", "Ga", "O", "O", "O", "O", "O", "O", "Ga", "Ga", "Ga", "Ga", "O", "O", "O", "O", "O", "O", "Ga", "Ga", "Ga", "Ga", "O", "O", "O", "O", "O", "O", "Ga", "Ga", "Ga", "Ga", "O", "O", "O", "O", "O", "O", "Ga", "Ga", "Ga", "Ga", "O", "O", "O", "O", "O", "O", "Ga", "Ga", "Ga", "Ga", "O", "O", "O", "O", "O", "O", "Ga", "Ga", "Ga", "Ga", "O", "O", "O", "O", "O", "O", "Ga", "Ga", "Ga", "Ga", "O", "O", "O", "O", "O", "O", "V", "Ga", "V", "V", "V", "V", "Ga", "Ni", "Ni", "Ni", "Ni", "Ni", "Ni", "Ni", "V", "V", "V", "V", "Ni", "Ni", "Ni", "Ni", "Ni", "Ni", "Ni", "Ni", "V", "V", "V", "V", "Ni", "Ni", "Ni", "Ni", "Ni", "Ni", "Ni", "Ni"], "cartesian_positions_angstrom": [[3.938, 2.733, -14.045], [1.433, 2.737, -14.044], [2.648, 7.077, -13.968], [0.165, 7.093, -13.951], [0.211, 0.799, -12.897], [2.651, 0.807, -12.902], [3.913, 5.162, -12.886], [1.436, 5.162, -12.852], [2.728, 3.067, -11.964], [1.361, 7.557, -11.847], [3.859, 7.543, -11.842], [0.229, 3.412, -11.704], [4.04, 1.243, -10.889], [2.82, 4.978, -10.781], [1.546, 1.432, -10.579], [0.011, 5.944, -10.542], [2.646, 7.364, -9.798], [1.622, 5.664, -9.256], [3.998, 4.609, -9.277], [4.13, 1.198, -9.111], [1.835, 2.631, -9.061], [1.717, 0.107, -8.952], [4.342, 7.049, -8.874], [2.426, 4.202, -8.146], [0.06, 8.593, -8.011], [2.521, 1.423, -7.663], [4.875, 5.736, -7.545], [0.902, 4.293, -6.888], [3.263, 2.988, -6.804], [3.465, -0.001, -6.736], [3.17, 5.59, -6.753], [0.766, 7.253, -6.718], [0.787, 1.286, -6.724], [0.009, 2.855, -5.932], [2.482, 7.193, -5.883], [4.98, 0.004, -5.258], [2.517, 4.316, -5.289], [1.736, 8.498, -4.488], [4.224, 1.58, -4.502], [1.523, 2.88, -4.539], [4.255, 4.188, -4.533], [1.728, 5.866, -4.504], [3.999, 7.183, -4.507], [2.492, 1.439, -3.657], [0.0, 5.755, -3.657], [0.0, 2.878, -3.064], [2.492, 7.194, -3.064], [0.757, 4.445, -2.24], [3.249, 2.75, -2.24], [0.979, 1.439, -2.24], [3.249, 0.128, -2.24], [0.757, 7.066, -2.24], [3.471, 5.755, -2.24], [2.492, 4.316, -1.417], [0.0, 0.0, -1.417], [2.492, 1.439, -0.823], [0.0, 5.755, -0.823], [4.228, 1.311, 0.0], [1.736, 3.006, 0.0], [4.005, 4.316, 0.0], [1.736, 5.627, 0.0], [4.228, 7.322, 0.0], [1.513, 8.633, 0.0], [0.0, 2.878, 0.823], [2.492, 7.194, 0.823], [2.492, 4.316, 1.417], [4.984, 8.633, 1.417], [3.249, 5.884, 2.24], [0.757, 4.188, 2.24], [3.471, 2.878, 2.24], [0.757, 1.567, 2.24], [3.249, 8.505, 2.24], [0.979, 7.194, 2.24], [0.0, 5.755, 3.064], [2.492, 1.439, 3.064], [0.0, 2.878, 3.657], [2.492, 7.194, 3.657], [1.73, 2.736, 4.528], [4.229, 4.445, 4.506], [1.513, 5.773, 4.527], [4.215, 7.082, 4.523], [1.768, 0.133, 4.549], [4.019, 1.441, 4.568], [2.489, 4.312, 5.286], [5.013, 8.633, 5.26], [-0.001, 5.748, 5.875], [2.489, 1.473, 5.934], [3.276, 5.674, 6.729], [3.277, 3.032, 6.766], [0.987, 4.351, 6.765], [0.678, 7.368, 6.756], [0.768, 1.348, 6.876], [3.353, 8.647, 6.914], [2.391, 7.157, 7.515], [0.021, 2.948, 7.697], [2.564, 4.388, 8.082], [4.907, 0.038, 8.117], [1.878, 5.956, 8.92], [4.218, 4.22, 9.026], [4.195, 1.633, 9.044], [1.588, 3.048, 9.055], [1.539, 8.466, 9.29], [4.191, 7.336, 9.31], [2.449, 1.448, 9.584], [0.22, 5.619, 9.925], [2.619, 7.181, 10.663], [4.129, 3.219, 10.926], [0.342, 7.994, 10.986], [1.701, 3.173, 11.076], [2.931, 0.978, 11.972], [1.529, 5.567, 11.983], [4.013, 5.552, 11.995], [0.424, 1.378, 12.086], [1.574, 7.894, 13.075], [4.102, 7.882, 13.087], [2.87, 3.661, 13.098], [0.338, 3.652, 13.115], [2.818, 5.968, 14.119], [0.323, 5.972, 14.16], [4.113, 1.7, 14.222], [1.616, 1.702, 14.221], [1.594, 4.039, 15.207], [4.08, 4.041, 15.224], [2.842, 8.364, 15.192], [0.352, 8.363, 15.188], [1.594, 6.423, 16.228], [4.08, 6.427, 16.228], [2.843, 2.116, 16.29], [0.352, 2.119, 16.29], [1.598, 0.171, 17.302], [4.089, 0.174, 17.305], [2.84, 4.489, 17.308], [0.346, 4.49, 17.303], [1.59, 2.549, 18.37], [4.083, 2.553, 18.373], [2.842, 6.857, 18.316], [0.348, 6.856, 18.307], [1.591, 4.933, 19.388], [4.083, 4.935, 19.417], [2.84, 0.618, 19.427], [0.35, 0.619, 19.416]]}, "structure_relaxed_in_r2scan": {"lattice_angstrom": [[4.984, 0.0, 0.0], [0.0, 8.633, 0.0], [0.163, -4.155, 34.419]], "species": ["V", "V", "V", "V", "Ni", "Ni", "Ni", "Ni", "Ni", "Ni", "Ni", "Ga", "V", "V", "V", "V", "Ga", "O", "O", "O", "O", "O", "O", "Ga", "Ga", "Ga", "Ga", "O", "O", "O", "O", "O", "O", "Ga", "Ga", "Ga", "Ga", "O", "O", "O", "O", "O", "O", "Ga", "Ga", "Ga", "Ga", "O", "O", "O", "O", "O", "O", "Ga", "Ga", "Ga", "Ga", "O", "O", "O", "O", "O", "O", "Ga", "Ga", "Ga", "Ga", "O", "O", "O", "O", "O", "O", "Ga", "Ga", "Ga", "Ga", "O", "O", "O", "O", "O", "O", "Ga", "Ga", "Ga", "Ga", "O", "O", "O", "O", "O", "O", "Ga", "Ga", "Ga", "Ga", "O", "O", "O", "O", "O", "O", "V", "Ga", "V", "V", "V", "V", "Ga", "Ni", "Ni", "Ni", "Ni", "Ni", "Ni", "Ni", "V", "V", "V", "V", "Ni", "Ni", "Ni", "Ni", "Ni", "Ni", "Ni", "Ni", "V", "V", "V", "V", "Ni", "Ni", "Ni", "Ni", "Ni", "Ni", "Ni", "Ni"], "cartesian_positions_angstrom": [[3.922, 2.766, -14.047], [1.422, 2.768, -14.038], [2.652, 7.123, -13.938], [0.172, 7.143, -13.911], [0.198, 0.879, -12.84], [2.661, 0.856, -12.861], [3.905, 5.219, -12.872], [1.425, 5.215, -12.802], [2.691, 3.158, -11.975], [1.392, 7.626, -11.811], [3.89, 7.582, -11.814], [0.188, 3.412, -11.735], [3.999, 1.319, -10.83], [2.866, 5.024, -10.725], [1.506, 1.499, -10.556], [0.044, 5.902, -10.554], [2.669, 7.416, -9.792], [1.622, 5.647, -9.227], [4.028, 4.619, -9.154], [4.117, 1.217, -9.027], [1.822, 2.634, -8.995], [1.723, 0.124, -8.915], [4.341, 7.074, -8.861], [2.422, 4.196, -8.126], [0.071, 8.588, -7.998], [2.546, 1.417, -7.661], [4.867, 5.707, -7.602], [0.919, 4.302, -6.825], [3.26, 2.983, -6.744], [3.469, -0.004, -6.684], [3.19, 5.593, -6.704], [0.758, 7.241, -6.689], [0.796, 1.276, -6.675], [0.013, 2.851, -5.934], [2.482, 7.184, -5.89], [4.98, -0.002, -5.265], [2.515, 4.315, -5.296], [1.731, 8.492, -4.452], [4.23, 1.572, -4.462], [1.521, 2.885, -4.498], [4.245, 4.183, -4.487], [1.736, 5.863, -4.465], [4.0, 7.188, -4.465], [2.492, 1.439, -3.657], [0.0, 5.755, -3.657], [0.0, 2.878, -3.064], [2.492, 7.194, -3.064], [0.757, 4.445, -2.24], [3.249, 2.75, -2.24], [0.979, 1.439, -2.24], [3.249, 0.128, -2.24], [0.757, 7.066, -2.24], [3.471, 5.755, -2.24], [2.492, 4.316, -1.417], [0.0, 0.0, -1.417], [2.492, 1.439, -0.823], [0.0, 5.755, -0.823], [4.228, 1.311, 0.0], [1.736, 3.006, 0.0], [4.005, 4.316, 0.0], [1.736, 5.627, 0.0], [4.228, 7.322, 0.0], [1.513, 8.633, 0.0], [0.0, 2.878, 0.823], [2.492, 7.194, 0.823], [2.492, 4.316, 1.417], [4.984, 8.633, 1.417], [3.249, 5.884, 2.24], [0.757, 4.188, 2.24], [3.471, 2.878, 2.24], [0.757, 1.567, 2.24], [3.249, 8.505, 2.24], [0.979, 7.194, 2.24], [0.0, 5.755, 3.064], [2.492, 1.439, 3.064], [0.0, 2.878, 3.657], [2.492, 7.194, 3.657], [1.736, 2.742, 4.485], [4.228, 4.452, 4.47], [1.515, 5.763, 4.491], [4.229, 7.084, 4.487], [1.75, 0.134, 4.497], [4.011, 1.433, 4.513], [2.496, 4.31, 5.293], [5.006, 8.638, 5.279], [0.009, 5.752, 5.889], [2.488, 1.464, 5.92], [3.273, 5.67, 6.697], [3.278, 3.026, 6.707], [0.984, 4.328, 6.717], [0.716, 7.358, 6.73], [0.756, 1.331, 6.782], [3.375, 8.622, 6.819], [2.428, 7.159, 7.576], [0.02, 2.928, 7.692], [2.556, 4.375, 8.072], [4.913, 0.024, 8.08], [1.836, 5.922, 8.889], [4.203, 4.195, 8.986], [4.216, 1.602, 8.948], [1.587, 2.997, 8.987], [1.516, 8.46, 9.24], [4.116, 7.319, 9.206], [2.502, 1.417, 9.614], [0.214, 5.565, 9.932], [2.63, 7.263, 10.668], [4.122, 3.213, 10.965], [0.298, 7.996, 10.921], [1.687, 3.181, 11.007], [2.91, 1.036, 11.992], [1.504, 5.596, 11.97], [3.999, 5.57, 11.976], [0.415, 1.355, 12.095], [1.548, 7.898, 13.034], [4.081, 7.898, 13.056], [2.854, 3.68, 13.073], [0.34, 3.658, 13.091], [2.804, 5.976, 14.109], [0.31, 5.989, 14.146], [4.104, 1.731, 14.22], [1.608, 1.725, 14.227], [1.586, 4.045, 15.203], [4.075, 4.051, 15.214], [2.83, 8.378, 15.18], [0.338, 8.381, 15.17], [1.579, 6.432, 16.217], [4.068, 6.435, 16.218], [2.839, 2.128, 16.3], [0.346, 2.128, 16.296], [1.587, 0.171, 17.303], [4.079, 0.168, 17.317], [2.831, 4.492, 17.323], [0.338, 4.486, 17.313], [1.585, 2.54, 18.397], [4.08, 2.541, 18.401], [2.83, 6.839, 18.319], [0.338, 6.838, 18.316], [1.585, 4.92, 19.428], [4.081, 4.921, 19.445], [2.83, 0.588, 19.454], [0.344, 0.6, 19.439]]}}, {"contact_face": "(011)", "contact_strains_percent": [3.7, -0.4], "area_angstrom2": 43.0, "formula": "Ga36Ni31O54V19", "electron_barrier_eV": 0.34, "hole_barrier_eV": 4.29, "interface_energy_J_per_m2": 1.51, "rough_electron_barriers_at_the_semiconductors_upper_and_lower_faces_from_the_field_in_its_middle_eV": [0.81, -0.14], "k_mesh": [6, 4, 1], "largest_force_eV_per_angstrom": 0.083, "relaxation_settled": true, "thickest_mixed_layer_angstrom": 1.1, "contact_atoms": 50, "contact_atoms_over_3.6_angstrom_from_the_semiconductors": 29, "structure_from_the_learned_potential": {"lattice_angstrom": [[4.984, 0.0, 0.0], [0.0, 8.633, 0.0], [2.147, -0.895, 34.041]], "species": ["V", "V", "V", "V", "Ni", "Ni", "Ni", "Ni", "Ni", "Ni", "Ni", "Ni", "V", "V", "V", "V", "Ga", "Ga", "O", "O", "O", "O", "O", "O", "Ga", "Ga", "Ga", "Ga", "O", "O", "O", "O", "O", "O", "Ga", "Ga", "Ga", "Ga", "O", "O", "O", "O", "O", "O", "Ga", "Ga", "Ga", "Ga", "O", "O", "O", "O", "O", "O", "Ga", "Ga", "Ga", "Ga", "O", "O", "O", "O", "O", "O", "Ga", "Ga", "Ga", "Ga", "O", "O", "O", "O", "O", "O", "Ga", "Ga", "Ga", "Ga", "O", "O", "O", "O", "O", "O", "Ga", "Ga", "Ga", "Ga", "O", "O", "O", "O", "O", "O", "Ga", "Ga", "Ga", "Ga", "O", "O", "O", "O", "O", "O", "Ga", "V", "V", "V", "Ga", "Ni", "Ni", "Ni", "Ni", "Ni", "Ni", "Ni", "V", "V", "V", "V", "Ni", "Ni", "Ni", "Ni", "Ni", "Ni", "Ni", "Ni", "V", "V", "V", "V", "Ni", "Ni", "Ni", "Ni", "Ni", "Ni", "Ni", "Ni"], "cartesian_positions_angstrom": [[0.239, 3.667, -14.136], [1.541, 7.966, -14.123], [4.035, 7.974, -14.114], [2.73, 3.666, -14.077], [0.293, 1.308, -13.093], [2.766, 1.316, -13.054], [1.454, 5.629, -12.996], [4.005, 5.619, -13.01], [2.832, 7.555, -12.007], [1.43, 3.199, -11.961], [0.355, 7.648, -11.953], [3.968, 3.238, -11.959], [2.603, 5.015, -11.096], [4.09, 0.899, -11.076], [1.642, 0.938, -10.916], [4.933, 5.71, -10.698], [0.089, 2.974, -9.814], [2.666, 7.266, -9.759], [1.726, 5.577, -9.37], [4.13, 1.32, -9.115], [1.711, 0.095, -9.01], [4.225, 4.476, -9.012], [4.375, 7.009, -8.957], [1.757, 2.724, -8.957], [2.489, 4.257, -8.098], [0.041, 8.595, -8.068], [2.506, 1.426, -7.684], [4.91, 5.734, -7.532], [3.466, 8.619, -6.796], [3.281, 2.97, -6.791], [0.962, 4.322, -6.798], [0.786, 7.263, -6.767], [3.194, 5.619, -6.763], [0.783, 1.28, -6.744], [0.01, 2.854, -5.914], [2.489, 7.205, -5.886], [4.989, 0.009, -5.283], [2.497, 4.318, -5.278], [1.743, 8.502, -4.508], [4.222, 1.57, -4.511], [1.517, 2.872, -4.528], [4.242, 4.192, -4.529], [1.733, 5.882, -4.504], [4.012, 7.188, -4.53], [2.492, 1.439, -3.657], [0.0, 5.755, -3.657], [0.0, 2.878, -3.064], [2.492, 7.194, -3.064], [0.757, 4.445, -2.24], [3.249, 2.75, -2.24], [0.979, 1.439, -2.24], [3.249, 0.128, -2.24], [0.757, 7.066, -2.24], [3.471, 5.755, -2.24], [2.492, 4.316, -1.417], [0.0, 0.0, -1.417], [2.492, 1.439, -0.823], [0.0, 5.755, -0.823], [4.228, 1.311, 0.0], [1.736, 3.006, 0.0], [4.005, 4.316, 0.0], [1.736, 5.627, 0.0], [4.228, 7.322, 0.0], [1.513, 8.633, 0.0], [0.0, 2.878, 0.823], [2.492, 7.194, 0.823], [2.492, 4.316, 1.417], [4.984, 8.633, 1.417], [3.249, 5.884, 2.24], [0.757, 4.188, 2.24], [3.471, 2.878, 2.24], [0.757, 1.567, 2.24], [3.249, 8.505, 2.24], [0.979, 7.194, 2.24], [0.0, 5.755, 3.064], [2.492, 1.439, 3.064], [0.0, 2.878, 3.657], [2.492, 7.194, 3.657], [1.724, 2.737, 4.493], [4.239, 4.454, 4.491], [1.504, 5.767, 4.514], [4.223, 7.091, 4.542], [1.747, 0.118, 4.544], [4.011, 1.438, 4.534], [2.496, 4.305, 5.234], [4.994, 8.652, 5.35], [0.001, 5.778, 5.891], [2.478, 1.432, 5.912], [3.223, 3.013, 6.686], [3.228, 5.656, 6.682], [0.732, 7.351, 6.821], [0.96, 4.3, 6.733], [0.767, 1.311, 6.804], [3.433, 0.06, 6.897], [4.917, 2.889, 7.51], [2.49, 7.178, 7.548], [2.467, 4.382, 8.023], [-0.03, 8.641, 8.267], [4.191, 4.242, 8.841], [1.672, 5.89, 8.93], [3.888, 7.181, 9.022], [4.565, 1.739, 9.079], [1.418, 8.413, 9.494], [1.96, 2.977, 9.172], [4.912, 5.729, 9.815], [3.628, 2.938, 10.413], [0.912, 2.299, 10.479], [2.362, 7.026, 10.494], [3.713, 0.338, 11.532], [1.181, 0.162, 11.502], [2.451, 4.59, 11.668], [-0.013, 4.425, 11.712], [3.713, 6.545, 12.398], [1.165, 6.511, 12.435], [2.366, 2.151, 12.54], [4.886, 2.129, 12.623], [3.648, 4.049, 13.687], [2.402, 8.385, 13.698], [1.174, 4.04, 13.738], [-0.038, 8.38, 13.735], [4.906, 6.022, 14.631], [2.418, 6.035, 14.611], [3.639, 1.708, 14.7], [1.165, 1.713, 14.702], [4.894, 3.637, 15.775], [2.409, 3.64, 15.782], [3.66, 7.94, 15.769], [1.176, 7.938, 15.77], [4.902, 1.261, 16.789], [2.412, 1.267, 16.809], [3.657, 5.594, 16.777], [1.165, 5.589, 16.775], [4.913, 7.517, 17.852], [2.419, 7.523, 17.854], [3.653, 3.206, 17.857], [1.152, 3.204, 17.855], [4.897, 5.129, 18.915], [2.404, 5.134, 18.889], [3.666, 0.826, 18.879], [1.162, 0.825, 18.886]]}, "structure_relaxed_in_r2scan": {"lattice_angstrom": [[4.984, 0.0, 0.0], [0.0, 8.633, 0.0], [2.146, -0.891, 34.057]], "species": ["V", "V", "V", "V", "Ni", "Ni", "Ni", "Ni", "Ni", "Ni", "Ni", "Ni", "V", "V", "V", "V", "Ga", "Ga", "O", "O", "O", "O", "O", "O", "Ga", "Ga", "Ga", "Ga", "O", "O", "O", "O", "O", "O", "Ga", "Ga", "Ga", "Ga", "O", "O", "O", "O", "O", "O", "Ga", "Ga", "Ga", "Ga", "O", "O", "O", "O", "O", "O", "Ga", "Ga", "Ga", "Ga", "O", "O", "O", "O", "O", "O", "Ga", "Ga", "Ga", "Ga", "O", "O", "O", "O", "O", "O", "Ga", "Ga", "Ga", "Ga", "O", "O", "O", "O", "O", "O", "Ga", "Ga", "Ga", "Ga", "O", "O", "O", "O", "O", "O", "Ga", "Ga", "Ga", "Ga", "O", "O", "O", "O", "O", "O", "Ga", "V", "V", "V", "Ga", "Ni", "Ni", "Ni", "Ni", "Ni", "Ni", "Ni", "V", "V", "V", "V", "Ni", "Ni", "Ni", "Ni", "Ni", "Ni", "Ni", "Ni", "V", "V", "V", "V", "Ni", "Ni", "Ni", "Ni", "Ni", "Ni", "Ni", "Ni"], "cartesian_positions_angstrom": [[0.215, 3.676, -14.151], [1.506, 7.994, -14.118], [4.003, 7.992, -14.114], [2.706, 3.679, -14.059], [0.261, 1.321, -13.095], [2.738, 1.328, -13.014], [1.432, 5.628, -12.998], [3.986, 5.62, -12.984], [2.786, 7.578, -11.998], [1.391, 3.21, -11.942], [0.301, 7.644, -11.968], [3.946, 3.258, -11.942], [2.582, 5.032, -11.096], [4.1, 0.9, -11.055], [1.542, 0.882, -10.94], [4.985, 5.697, -10.705], [0.1, 2.985, -9.821], [2.676, 7.281, -9.755], [1.735, 5.599, -9.329], [4.104, 1.308, -9.076], [1.698, 0.105, -8.99], [4.248, 4.468, -8.957], [4.371, 7.003, -8.915], [1.732, 2.754, -8.877], [2.508, 4.268, -8.092], [0.038, 8.589, -8.062], [2.513, 1.429, -7.708], [4.92, 5.727, -7.543], [3.464, 8.627, -6.759], [3.281, 2.97, -6.745], [0.976, 4.339, -6.737], [0.782, 7.261, -6.727], [3.21, 5.617, -6.724], [0.786, 1.271, -6.709], [0.019, 2.853, -5.924], [2.495, 7.204, -5.887], [4.991, 0.011, -5.292], [2.499, 4.315, -5.287], [1.74, 8.499, -4.479], [4.229, 1.567, -4.479], [1.515, 2.876, -4.496], [4.237, 4.189, -4.493], [1.742, 5.88, -4.469], [4.013, 7.196, -4.499], [2.492, 1.439, -3.657], [0.0, 5.755, -3.657], [0.0, 2.878, -3.064], [2.492, 7.194, -3.064], [0.757, 4.445, -2.24], [3.249, 2.75, -2.24], [0.979, 1.439, -2.24], [3.249, 0.128, -2.24], [0.757, 7.066, -2.24], [3.471, 5.755, -2.24], [2.492, 4.316, -1.417], [0.0, 0.0, -1.417], [2.492, 1.439, -0.823], [0.0, 5.755, -0.823], [4.228, 1.311, 0.0], [1.736, 3.006, 0.0], [4.005, 4.316, 0.0], [1.736, 5.627, 0.0], [4.228, 7.322, 0.0], [1.513, 8.633, 0.0], [0.0, 2.878, 0.823], [2.492, 7.194, 0.823], [2.492, 4.316, 1.417], [4.984, 8.633, 1.417], [3.249, 5.884, 2.24], [0.757, 4.188, 2.24], [3.471, 2.878, 2.24], [0.757, 1.567, 2.24], [3.249, 8.505, 2.24], [0.979, 7.194, 2.24], [0.0, 5.755, 3.064], [2.492, 1.439, 3.064], [0.0, 2.878, 3.657], [2.492, 7.194, 3.657], [1.735, 2.75, 4.458], [4.235, 4.456, 4.465], [1.505, 5.757, 4.469], [4.228, 7.084, 4.485], [1.747, 0.127, 4.492], [4.014, 1.43, 4.487], [2.495, 4.318, 5.252], [4.999, 8.639, 5.346], [-0.005, 5.777, 5.904], [2.502, 1.433, 5.91], [3.262, 3.018, 6.652], [3.227, 5.678, 6.681], [0.745, 7.331, 6.727], [0.983, 4.3, 6.71], [0.784, 1.321, 6.731], [3.475, 0.042, 6.82], [4.956, 2.884, 7.51], [2.462, 7.236, 7.621], [2.516, 4.378, 8.02], [-0.006, 8.638, 8.228], [4.233, 4.212, 8.856], [1.729, 5.835, 8.95], [3.973, 7.175, 9.022], [4.612, 1.713, 9.032], [1.621, 8.318, 9.112], [1.993, 2.925, 9.117], [4.964, 5.723, 9.823], [3.548, 2.813, 10.396], [0.901, 2.388, 10.503], [2.36, 7.073, 10.458], [3.739, 0.327, 11.49], [1.217, 0.19, 11.559], [2.357, 4.556, 11.614], [-0.121, 4.385, 11.676], [3.652, 6.515, 12.396], [1.11, 6.492, 12.402], [2.355, 2.147, 12.547], [4.849, 2.115, 12.627], [3.594, 4.05, 13.681], [2.395, 8.369, 13.673], [1.125, 4.038, 13.695], [-0.077, 8.345, 13.719], [4.868, 6.012, 14.632], [2.38, 6.034, 14.604], [3.609, 1.694, 14.71], [1.134, 1.69, 14.694], [4.859, 3.634, 15.756], [2.369, 3.635, 15.765], [3.634, 7.937, 15.765], [1.148, 7.935, 15.763], [4.873, 1.265, 16.792], [2.382, 1.275, 16.812], [3.627, 5.596, 16.782], [1.134, 5.59, 16.777], [4.884, 7.527, 17.861], [2.39, 7.539, 17.865], [3.627, 3.221, 17.867], [1.12, 3.22, 17.864], [4.875, 5.15, 18.934], [2.378, 5.151, 18.904], [3.642, 0.837, 18.896], [1.128, 0.838, 18.904]]}}, {"contact_face": "(110)", "contact_strains_percent": [-0.3, -0.8], "area_angstrom2": 64.5, "formula": "Ga66Ni57O99V31", "electron_barrier_eV": 0.53, "hole_barrier_eV": 4.09, "interface_energy_J_per_m2": 1.84, "rough_electron_barriers_at_the_semiconductors_upper_and_lower_faces_from_the_field_in_its_middle_eV": [0.48, 0.59], "k_mesh": [4, 4, 1], "largest_force_eV_per_angstrom": 0.098, "relaxation_settled": true, "thickest_mixed_layer_angstrom": 0.1, "contact_atoms": 88, "contact_atoms_over_3.6_angstrom_from_the_semiconductors": 60, "structure_from_the_learned_potential": {"lattice_angstrom": [[0.0, 8.633, 0.0], [-7.476, -4.317, 0.0], [1.45, 4.86, 41.236]], "species": ["Ni", "V", "V", "Ni", "Ni", "V", "Ni", "Ni", "Ni", "Ni", "Ni", "V", "Ni", "V", "Ni", "Ni", "Ni", "V", "V", "Ni", "Ni", "Ni", "Ni", "V", "V", "Ga", "V", "Ga", "Ga", "O", "O", "O", "O", "O", "O", "O", "O", "O", "Ga", "Ga", "Ga", "Ga", "Ga", "Ga", "O", "O", "O", "O", "O", "O", "O", "O", "O", "Ga", "Ga", "Ga", "Ga", "Ga", "Ga", "O", "O", "O", "O", "O", "O", "O", "O", "O", "Ga", "Ga", "Ga", "Ga", "Ga", "Ga", "O", "O", "O", "O", "O", "O", "O", "O", "O", "Ga", "Ga", "Ga", "Ga", "Ga", "Ga", "O", "O", "O", "O", "O", "O", "O", "O", "O", "Ga", "Ga", "Ga", "Ga", "Ga", "Ga", "O", "O", "O", "O", "O", "O", "O", "O", "O", "Ga", "Ga", "Ga", "Ga", "Ga", "Ga", "O", "O", "O", "O", "O", "O", "O", "O", "O", "Ga", "Ga", "Ga", "Ga", "Ga", "Ga", "O", "O", "O", "O", "O", "O", "O", "O", "O", "Ga", "Ga", "Ga", "Ga", "Ga", "Ga", "O", "O", "O", "O", "O", "O", "O", "O", "O", "Ga", "Ga", "Ga", "Ga", "Ga", "Ga", "O", "O", "O", "O", "O", "O", "O", "O", "O", "Ga", "Ga", "Ga", "Ga", "Ga", "Ga", "O", "O", "O", "O", "O", "O", "O", "O", "O", "Ga", "Ga", "V", "Ga", "Ni", "V", "Ni", "Ni", "Ni", "Ni", "V", "V", "V", "Ni", "Ni", "Ni", "Ni", "Ni", "Ni", "V", "Ni", "V", "Ni", "V", "Ni", "V", "Ni", "Ni", "Ni", "V", "V", "V", "V", "Ni", "Ni", "Ni", "Ni", "Ni", "Ni", "Ni", "Ni", "V", "V", "V", "V", "Ni", "Ni", "Ni", "Ni", "Ni", "Ni", "Ni", "Ni", "V", "V", "V", "V", "Ni", "Ni", "Ni", "Ni", "Ni", "Ni", "Ni", "Ni"], "cartesian_positions_angstrom": [[-4.036, -0.054, -16.552], [-6.541, -0.049, -16.526], [-6.532, 4.24, -16.514], [-1.571, 4.276, -16.498], [-5.303, 2.107, -16.513], [-2.769, 2.105, -16.515], [-1.552, -0.044, -16.493], [-4.061, 4.265, -16.482], [-5.29, -2.24, -16.477], [-0.291, 2.099, -16.487], [-0.326, 6.421, -16.429], [-2.753, 6.383, -16.405], [-4.006, 1.388, -14.54], [-5.199, -0.822, -14.481], [-2.799, -0.714, -14.492], [-0.338, 3.533, -14.498], [-2.778, 3.572, -14.49], [-5.222, 3.506, -14.483], [-1.516, 1.386, -14.471], [-6.492, 1.372, -14.466], [-0.307, 7.85, -14.451], [-6.482, -2.965, -14.403], [-3.954, 5.714, -14.394], [-1.418, 5.668, -14.026], [-6.802, -1.291, -12.57], [-5.097, 0.831, -12.475], [-2.388, -1.313, -12.35], [-7.123, 4.313, -12.3], [-2.629, 3.972, -12.222], [-1.435, 5.732, -11.999], [-1.506, 0.051, -11.539], [-6.52, -2.721, -11.323], [-6.584, 0.036, -11.307], [-6.456, 2.867, -11.29], [-1.396, 2.87, -11.269], [-4.105, 4.267, -11.156], [-4.066, 1.568, -11.173], [-3.643, -1.578, -11.075], [0.013, 5.837, -10.445], [-2.378, 1.46, -10.402], [-4.89, 5.74, -10.332], [-4.916, 2.894, -9.986], [-7.476, -1.402, -9.794], [-2.604, -1.415, -9.422], [-0.801, 7.111, -9.14], [-0.781, 4.514, -9.102], [-0.917, 1.422, -9.058], [-5.713, -1.514, -9.07], [-5.984, 1.498, -9.017], [-5.71, 4.449, -9.007], [-3.202, 2.745, -8.978], [-3.256, 0.204, -8.956], [-3.475, 5.717, -8.861], [-7.425, 4.33, -8.172], [-5.036, 0.059, -8.16], [-2.47, 4.268, -8.116], [-7.457, 1.445, -7.57], [-2.515, 1.456, -7.53], [-4.974, 5.732, -7.49], [-1.513, -0.008, -6.801], [-1.715, 5.646, -6.787], [-6.731, 3.024, -6.783], [-6.512, -0.009, -6.786], [-1.703, 3.005, -6.761], [-4.217, -1.298, -6.771], [-6.721, -2.99, -6.764], [-4.253, 1.316, -6.74], [-3.99, 4.295, -6.705], [0.011, 2.883, -5.886], [-2.482, -1.438, -5.892], [-4.999, 2.876, -5.89], [-4.971, 0.002, -5.308], [-7.485, -4.313, -5.312], [-2.5, 4.312, -5.281], [-3.236, -0.126, -4.512], [-0.763, 1.57, -4.517], [-3.469, 2.866, -4.497], [-5.746, 4.192, -4.512], [-3.25, 5.89, -4.51], [-5.956, -1.438, -4.516], [-0.755, 4.193, -4.512], [-5.754, 1.567, -4.518], [-0.975, 7.191, -4.517], [-2.492, 1.439, -3.657], [-4.984, -2.878, -3.657], [0.0, 5.755, -3.657], [0.0, 2.878, -3.064], [-2.492, -1.439, -3.064], [-4.984, 2.878, -3.064], [-6.72, 0.128, -2.24], [-1.736, 2.75, -2.24], [-6.498, -2.878, -2.24], [-1.736, 0.128, -2.24], [-4.228, -1.567, -2.24], [-1.513, 5.755, -2.24], [-4.228, 4.445, -2.24], [-6.72, 2.75, -2.24], [-4.005, 1.439, -2.24], [-4.984, 0.0, -1.417], [-7.476, -4.316, -1.417], [-2.492, 4.316, -1.417], [-2.492, 1.439, -0.823], [-4.984, 5.755, -0.823], [-7.476, 1.439, -0.823], [-0.757, 1.311, 0.0], [-5.741, -1.311, 0.0], [-0.979, 4.316, 0.0], [-3.249, 5.627, 0.0], [-0.757, 7.322, 0.0], [-3.471, 0.0, 0.0], [-5.741, 1.311, 0.0], [-3.249, 3.006, 0.0], [-5.963, 4.316, 0.0], [0.0, 2.878, 0.823], [-2.492, -1.439, 0.823], [-4.984, 2.878, 0.823], [-4.984, 0.0, 1.417], [-7.476, -4.316, 1.417], [-2.492, 4.316, 1.417], [-4.228, 1.567, 2.24], [-6.72, -0.128, 2.24], [-4.005, -1.439, 2.24], [-6.72, -2.75, 2.24], [-1.736, -0.128, 2.24], [-6.498, 2.878, 2.24], [-1.736, 5.884, 2.24], [-4.228, 4.188, 2.24], [-1.513, 2.878, 2.24], [-2.492, 1.439, 3.064], [-4.984, -2.878, 3.064], [0.0, 5.755, 3.064], [0.0, 2.878, 3.657], [-2.492, -1.439, 3.657], [-4.984, 2.878, 3.657], [-5.748, -1.575, 4.512], [-3.251, 0.122, 4.514], [-5.957, 1.451, 4.514], [-0.76, 7.068, 4.511], [-5.74, 4.442, 4.519], [-0.973, 1.441, 4.517], [-3.254, 2.752, 4.513], [-0.747, 4.44, 4.496], [-3.476, 5.758, 4.51], [-4.994, -0.007, 5.305], [-7.476, -4.316, 5.316], [-2.482, 4.323, 5.285], [-2.49, 1.429, 5.886], [-4.992, -2.877, 5.888], [0.001, 5.761, 5.893], [-1.73, 5.61, 6.713], [-6.484, 0.017, 6.732], [-1.751, 2.985, 6.749], [-1.519, 0.007, 6.768], [-4.235, -1.32, 6.779], [-4.209, 1.307, 6.764], [-6.739, 3.031, 6.772], [-4.038, 4.314, 6.791], [-6.709, -3.005, 6.811], [-2.471, 7.179, 7.518], [-0.009, 2.908, 7.536], [-5.003, 2.851, 7.496], [-2.47, 4.256, 8.125], [-4.979, 0.063, 8.156], [-0.05, -0.002, 8.188], [-3.195, 5.861, 8.897], [-0.769, 4.167, 8.949], [-6.015, -1.388, 8.963], [-5.807, 1.608, 8.962], [-0.972, 7.181, 9.025], [-3.291, -0.122, 9.071], [-0.78, 1.53, 9.081], [-3.499, 2.905, 9.086], [-5.759, 4.253, 9.16], [-4.939, -2.767, 9.408], [-0.088, 5.694, 9.951], [-2.518, 1.447, 9.987], [-2.518, 7.154, 10.363], [-0.047, 2.838, 10.397], [-5.044, 2.811, 10.292], [-4.308, -1.892, 11.082], [-6.775, 0.052, 11.165], [-1.627, 5.743, 11.194], [-1.717, 2.763, 11.259], [-4.18, 1.478, 11.32], [-1.836, 0.007, 11.31], [-6.629, 2.689, 11.36], [-6.734, -2.962, 11.551], [-4.105, 4.317, 12.345], [-1.999, 4.293, 12.299], [-0.196, 8.37, 12.3], [-5.119, -2.846, 12.326], [-5.776, 1.019, 12.386], [-2.905, 0.871, 12.713], [-4.008, 4.145, 14.327], [-2.74, 6.347, 14.525], [-1.489, -0.094, 14.447], [-6.48, 4.176, 14.481], [-6.482, -0.142, 14.472], [-4.021, -0.137, 14.455], [-0.311, 2.055, 14.497], [-0.291, 6.352, 14.522], [-5.218, 1.99, 14.511], [-1.472, 4.212, 14.553], [-5.217, -2.264, 14.473], [-2.755, 2.083, 14.675], [-5.197, 3.434, 16.478], [-3.961, 5.583, 16.496], [-2.729, -0.874, 16.521], [-0.226, 3.445, 16.525], [-6.466, 1.284, 16.525], [-0.226, 7.761, 16.519], [-6.477, -3.026, 16.517], [-1.466, 5.608, 16.553], [-2.739, 3.475, 16.611], [-1.462, 1.28, 16.561], [-5.215, -0.896, 16.534], [-3.967, 1.261, 16.572], [-5.199, 4.873, 18.544], [-1.46, 7.047, 18.585], [-5.211, 0.548, 18.578], [-1.446, 2.706, 18.609], [-6.427, 2.716, 18.573], [-2.697, 4.885, 18.602], [-6.431, -1.605, 18.592], [-2.694, 0.555, 18.603], [-0.211, 4.86, 18.596], [-3.954, 2.704, 18.597], [-0.199, 0.539, 18.596], [-3.946, -1.616, 18.578], [-3.909, 4.125, 20.635], [-0.163, 6.29, 20.632], [-3.911, -0.201, 20.641], [-0.167, 1.966, 20.652], [-5.151, 1.962, 20.635], [-1.412, 4.13, 20.652], [-5.146, -2.351, 20.628], [-1.406, -0.18, 20.649], [-6.407, -0.202, 20.647], [-2.666, 1.963, 20.65], [-6.388, 4.119, 20.633], [-2.656, 6.287, 20.635], [-2.614, 3.37, 22.701], [-6.35, 1.215, 22.695], [-2.608, -0.937, 22.698], [-6.351, -3.094, 22.71], [-3.867, 1.219, 22.682], [-0.132, 3.383, 22.724], [-3.858, 5.545, 22.666], [-0.109, 7.714, 22.687], [-5.127, -0.952, 22.695], [-1.387, 1.229, 22.709], [-5.102, 3.366, 22.688], [-1.367, 5.542, 22.67]]}, "structure_relaxed_in_r2scan": {"lattice_angstrom": [[0.0, 8.633, 0.0], [-7.476, -4.317, 0.0], [1.355, 4.938, 41.145]], "species": ["Ni", "V", "V", "Ni", "Ni", "V", "Ni", "Ni", "Ni", "Ni", "Ni", "V", "Ni", "V", "Ni", "Ni", "Ni", "V", "V", "Ni", "Ni", "Ni", "Ni", "V", "V", "Ga", "V", "Ga", "Ga", "O", "O", "O", "O", "O", "O", "O", "O", "O", "Ga", "Ga", "Ga", "Ga", "Ga", "Ga", "O", "O", "O", "O", "O", "O", "O", "O", "O", "Ga", "Ga", "Ga", "Ga", "Ga", "Ga", "O", "O", "O", "O", "O", "O", "O", "O", "O", "Ga", "Ga", "Ga", "Ga", "Ga", "Ga", "O", "O", "O", "O", "O", "O", "O", "O", "O", "Ga", "Ga", "Ga", "Ga", "Ga", "Ga", "O", "O", "O", "O", "O", "O", "O", "O", "O", "Ga", "Ga", "Ga", "Ga", "Ga", "Ga", "O", "O", "O", "O", "O", "O", "O", "O", "O", "Ga", "Ga", "Ga", "Ga", "Ga", "Ga", "O", "O", "O", "O", "O", "O", "O", "O", "O", "Ga", "Ga", "Ga", "Ga", "Ga", "Ga", "O", "O", "O", "O", "O", "O", "O", "O", "O", "Ga", "Ga", "Ga", "Ga", "Ga", "Ga", "O", "O", "O", "O", "O", "O", "O", "O", "O", "Ga", "Ga", "Ga", "Ga", "Ga", "Ga", "O", "O", "O", "O", "O", "O", "O", "O", "O", "Ga", "Ga", "Ga", "Ga", "Ga", "Ga", "O", "O", "O", "O", "O", "O", "O", "O", "O", "Ga", "Ga", "V", "Ga", "Ni", "V", "Ni", "Ni", "Ni", "Ni", "V", "V", "V", "Ni", "Ni", "Ni", "Ni", "Ni", "Ni", "V", "Ni", "V", "Ni", "V", "Ni", "V", "Ni", "Ni", "Ni", "V", "V", "V", "V", "Ni", "Ni", "Ni", "Ni", "Ni", "Ni", "Ni", "Ni", "V", "V", "V", "V", "Ni", "Ni", "Ni", "Ni", "Ni", "Ni", "Ni", "Ni", "V", "V", "V", "V", "Ni", "Ni", "Ni", "Ni", "Ni", "Ni", "Ni", "Ni"], "cartesian_positions_angstrom": [[-3.976, -0.093, -16.507], [-6.487, -0.097, -16.476], [-6.499, 4.209, -16.47], [-1.515, 4.236, -16.465], [-5.249, 2.06, -16.453], [-2.723, 2.068, -16.448], [-1.494, -0.096, -16.462], [-4.006, 4.237, -16.437], [-5.228, -2.273, -16.424], [-0.231, 2.055, -16.472], [-0.266, 6.372, -16.377], [-2.695, 6.338, -16.322], [-3.936, 1.343, -14.474], [-5.103, -0.857, -14.396], [-2.713, -0.746, -14.46], [-0.281, 3.459, -14.508], [-2.705, 3.551, -14.449], [-5.146, 3.475, -14.442], [-1.442, 1.337, -14.452], [-6.436, 1.318, -14.419], [-0.242, 7.786, -14.407], [-6.396, -3.0, -14.327], [-3.906, 5.668, -14.331], [-1.351, 5.608, -14.022], [-6.748, -1.248, -12.61], [-5.065, 0.851, -12.443], [-2.394, -1.334, -12.344], [-7.111, 4.321, -12.271], [-2.69, 3.93, -12.212], [-1.399, 5.775, -11.958], [-1.527, 0.023, -11.472], [-6.554, -2.685, -11.251], [-6.6, 0.004, -11.218], [-6.465, 2.893, -11.197], [-1.464, 2.874, -11.199], [-4.114, 4.265, -11.074], [-4.098, 1.552, -11.071], [-3.657, -1.572, -11.03], [0.002, 5.831, -10.448], [-2.382, 1.445, -10.385], [-4.904, 5.76, -10.321], [-4.932, 2.902, -9.938], [-7.471, -1.4, -9.851], [-2.606, -1.413, -9.434], [-0.814, 7.098, -9.067], [-0.777, 4.507, -9.048], [-0.933, 1.439, -9.002], [-5.724, -1.524, -8.994], [-5.989, 1.508, -8.945], [-5.714, 4.46, -8.94], [-3.228, 2.742, -8.905], [-3.257, 0.187, -8.889], [-3.468, 5.73, -8.809], [-7.441, 4.337, -8.169], [-5.043, 0.06, -8.154], [-2.469, 4.271, -8.117], [-7.466, 1.445, -7.573], [-2.513, 1.463, -7.526], [-4.988, 5.742, -7.494], [-1.517, 0.004, -6.743], [-1.713, 5.64, -6.731], [-6.745, 3.024, -6.739], [-6.513, 0.005, -6.732], [-1.713, 3.009, -6.71], [-4.228, -1.306, -6.704], [-6.727, -2.994, -6.712], [-4.245, 1.316, -6.691], [-4.005, 4.312, -6.661], [0.011, 2.887, -5.883], [-2.487, -1.438, -5.888], [-5.006, 2.881, -5.894], [-4.974, 0.004, -5.312], [-7.486, -4.312, -5.316], [-2.502, 4.312, -5.292], [-3.244, -0.127, -4.476], [-0.759, 1.567, -4.48], [-3.471, 2.874, -4.463], [-5.754, 4.19, -4.477], [-3.244, 5.885, -4.472], [-5.959, -1.429, -4.475], [-0.76, 4.191, -4.478], [-5.749, 1.567, -4.481], [-0.979, 7.199, -4.48], [-2.492, 1.439, -3.657], [-4.984, -2.878, -3.657], [0.0, 5.755, -3.657], [0.0, 2.878, -3.064], [-2.492, -1.439, -3.064], [-4.984, 2.878, -3.064], [-6.72, 0.128, -2.24], [-1.736, 2.75, -2.24], [-6.498, -2.878, -2.24], [-1.736, 0.128, -2.24], [-4.228, -1.567, -2.24], [-1.513, 5.755, -2.24], [-4.228, 4.445, -2.24], [-6.72, 2.75, -2.24], [-4.005, 1.439, -2.24], [-4.984, 0.0, -1.417], [-7.476, -4.316, -1.417], [-2.492, 4.316, -1.417], [-2.492, 1.439, -0.823], [-4.984, 5.755, -0.823], [-7.476, 1.439, -0.823], [-0.757, 1.311, 0.0], [-5.741, -1.311, 0.0], [-0.979, 4.316, 0.0], [-3.249, 5.627, 0.0], [-0.757, 7.322, 0.0], [-3.471, 0.0, 0.0], [-5.741, 1.311, 0.0], [-3.249, 3.006, 0.0], [-5.963, 4.316, 0.0], [0.0, 2.878, 0.823], [-2.492, -1.439, 0.823], [-4.984, 2.878, 0.823], [-4.984, 0.0, 1.417], [-7.476, -4.316, 1.417], [-2.492, 4.316, 1.417], [-4.228, 1.567, 2.24], [-6.72, -0.128, 2.24], [-4.005, -1.439, 2.24], [-6.72, -2.75, 2.24], [-1.736, -0.128, 2.24], [-6.498, 2.878, 2.24], [-1.736, 5.884, 2.24], [-4.228, 4.188, 2.24], [-1.513, 2.878, 2.24], [-2.492, 1.439, 3.064], [-4.984, -2.878, 3.064], [0.0, 5.755, 3.064], [0.0, 2.878, 3.657], [-2.492, -1.439, 3.657], [-4.984, 2.878, 3.657], [-5.744, -1.572, 4.478], [-3.255, 0.128, 4.48], [-5.96, 1.444, 4.483], [-0.754, 7.075, 4.478], [-5.746, 4.446, 4.484], [-0.976, 1.437, 4.484], [-3.251, 2.752, 4.48], [-0.756, 4.442, 4.467], [-3.477, 5.752, 4.474], [-4.994, -0.008, 5.31], [-7.476, -4.313, 5.321], [-2.487, 4.322, 5.293], [-2.492, 1.428, 5.887], [-4.991, -2.876, 5.888], [-0.003, 5.763, 5.898], [-1.741, 5.62, 6.673], [-6.496, 0.008, 6.693], [-1.754, 2.993, 6.709], [-1.522, -0.001, 6.727], [-4.229, -1.313, 6.719], [-4.22, 1.309, 6.72], [-6.73, 3.031, 6.73], [-4.034, 4.304, 6.73], [-6.719, -3.007, 6.756], [-2.48, 7.184, 7.534], [-0.018, 2.9, 7.539], [-4.998, 2.856, 7.501], [-2.478, 4.262, 8.127], [-4.987, 0.053, 8.152], [-0.053, -0.005, 8.184], [-3.232, 5.854, 8.848], [-0.766, 4.178, 8.895], [-6.009, -1.409, 8.903], [-5.805, 1.608, 8.905], [-0.985, 7.175, 8.968], [-3.291, -0.133, 9.016], [-0.781, 1.541, 9.02], [-3.51, 2.896, 9.032], [-5.749, 4.24, 9.083], [-4.959, -2.776, 9.467], [-0.094, 5.704, 9.933], [-2.516, 1.444, 9.983], [-2.558, 7.143, 10.38], [-0.036, 2.827, 10.396], [-5.055, 2.796, 10.276], [-4.316, -1.94, 11.066], [-6.748, 0.058, 11.084], [-1.628, 5.726, 11.128], [-1.719, 2.775, 11.204], [-4.164, 1.462, 11.252], [-1.833, 0.015, 11.246], [-6.649, 2.686, 11.286], [-6.728, -2.955, 11.448], [-4.065, 4.297, 12.313], [-1.953, 4.299, 12.297], [-0.187, 8.397, 12.271], [-5.147, -2.909, 12.375], [-5.782, 0.971, 12.38], [-2.946, 0.853, 12.691], [-3.972, 4.12, 14.281], [-2.707, 6.334, 14.467], [-1.467, -0.086, 14.398], [-6.452, 4.173, 14.392], [-6.456, -0.17, 14.43], [-3.989, -0.156, 14.451], [-0.295, 2.068, 14.5], [-0.268, 6.366, 14.503], [-5.174, 1.98, 14.45], [-1.45, 4.221, 14.535], [-5.19, -2.251, 14.432], [-2.732, 2.088, 14.634], [-5.146, 3.41, 16.416], [-3.898, 5.554, 16.437], [-2.667, -0.905, 16.486], [-0.181, 3.435, 16.505], [-6.4, 1.258, 16.482], [-0.181, 7.76, 16.463], [-6.406, -3.058, 16.49], [-1.414, 5.597, 16.518], [-2.67, 3.445, 16.582], [-1.422, 1.261, 16.531], [-5.178, -0.918, 16.508], [-3.924, 1.239, 16.539], [-5.162, 4.859, 18.492], [-1.426, 7.041, 18.548], [-5.186, 0.546, 18.554], [-1.4, 2.685, 18.605], [-6.394, 2.719, 18.513], [-2.654, 4.88, 18.558], [-6.402, -1.606, 18.55], [-2.67, 0.55, 18.569], [-0.188, 4.851, 18.555], [-3.921, 2.692, 18.545], [-0.178, 0.528, 18.549], [-3.925, -1.631, 18.526], [-3.916, 4.144, 20.567], [-0.158, 6.301, 20.592], [-3.909, -0.194, 20.605], [-0.17, 1.978, 20.614], [-5.146, 1.979, 20.589], [-1.416, 4.146, 20.623], [-5.142, -2.336, 20.586], [-1.406, -0.162, 20.613], [-6.409, -0.205, 20.606], [-2.679, 1.972, 20.621], [-6.392, 4.121, 20.587], [-2.66, 6.293, 20.594], [-2.635, 3.399, 22.654], [-6.376, 1.239, 22.633], [-2.627, -0.913, 22.668], [-6.379, -3.07, 22.642], [-3.891, 1.248, 22.655], [-0.156, 3.409, 22.694], [-3.874, 5.57, 22.628], [-0.128, 7.746, 22.644], [-5.145, -0.941, 22.663], [-1.419, 1.251, 22.672], [-5.114, 3.386, 22.642], [-1.393, 5.565, 22.63]]}}, {"contact_face": "(110)", "contact_strains_percent": [-0.3, -0.8], "area_angstrom2": 64.5, "formula": "Ga64Ni55O99V30", "electron_barrier_eV": 0.68, "hole_barrier_eV": 3.94, "interface_energy_J_per_m2": 1.35, "rough_electron_barriers_at_the_semiconductors_upper_and_lower_faces_from_the_field_in_its_middle_eV": [1.11, 0.25], "k_mesh": [4, 4, 1], "largest_force_eV_per_angstrom": 0.095, "relaxation_settled": true, "thickest_mixed_layer_angstrom": 0.1, "contact_atoms": 85, "contact_atoms_over_3.6_angstrom_from_the_semiconductors": 57, "structure_from_the_learned_potential": {"lattice_angstrom": [[0.0, 8.633, 0.0], [-7.476, -4.317, 0.0], [-0.765, -2.958, 39.818]], "species": ["Ni", "Ni", "V", "Ni", "Ni", "V", "V", "Ni", "Ni", "Ni", "Ni", "V", "Ni", "Ni", "V", "V", "Ni", "V", "Ni", "Ni", "Ni", "Ni", "Ni", "V", "V", "Ga", "V", "Ga", "Ga", "O", "O", "O", "O", "O", "O", "O", "O", "O", "Ga", "Ga", "Ga", "Ga", "Ga", "Ga", "O", "O", "O", "O", "O", "O", "O", "O", "O", "Ga", "Ga", "Ga", "Ga", "Ga", "Ga", "O", "O", "O", "O", "O", "O", "O", "O", "O", "Ga", "Ga", "Ga", "Ga", "Ga", "Ga", "O", "O", "O", "O", "O", "O", "O", "O", "O", "Ga", "Ga", "Ga", "Ga", "Ga", "Ga", "O", "O", "O", "O", "O", "O", "O", "O", "O", "Ga", "Ga", "Ga", "Ga", "Ga", "Ga", "O", "O", "O", "O", "O", "O", "O", "O", "O", "Ga", "Ga", "Ga", "Ga", "Ga", "Ga", "O", "O", "O", "O", "O", "O", "O", "O", "O", "Ga", "Ga", "Ga", "Ga", "Ga", "Ga", "O", "O", "O", "O", "O", "O", "O", "O", "O", "Ga", "Ga", "Ga", "Ga", "Ga", "Ga", "O", "O", "O", "O", "O", "O", "O", "O", "O", "Ga", "Ga", "Ga", "Ga", "Ga", "Ga", "O", "O", "O", "O", "O", "O", "O", "O", "O", "Ga", "Ga", "Ga", "Ga", "Ga", "Ga", "O", "O", "O", "O", "O", "O", "O", "O", "O", "Ga", "V", "V", "V", "V", "Ni", "Ni", "Ni", "Ni", "Ni", "Ni", "Ni", "V", "Ni", "Ni", "Ni", "V", "Ni", "Ni", "Ni", "V", "Ni", "V", "Ni", "V", "V", "V", "V", "Ni", "Ni", "Ni", "Ni", "Ni", "Ni", "Ni", "Ni", "V", "V", "V", "V", "Ni", "Ni", "Ni", "Ni", "Ni", "Ni", "Ni", "Ni", "V", "V", "V", "V", "Ni", "Ni", "Ni", "Ni", "Ni", "Ni", "Ni", "Ni"], "cartesian_positions_angstrom": [[-4.181, 4.239, -16.538], [-1.673, 4.237, -16.551], [-2.93, 2.044, -16.538], [-1.691, -0.066, -16.519], [-0.433, 2.048, -16.528], [-2.932, 6.39, -16.499], [-6.677, -0.1, -16.529], [-4.192, -0.086, -16.495], [-0.434, 6.416, -16.471], [-5.423, -2.266, -16.491], [-5.432, 2.084, -16.46], [-6.651, 4.169, -16.432], [-1.671, 2.754, -14.522], [-4.158, 2.786, -14.52], [-2.941, 4.84, -14.487], [-2.935, 0.609, -14.487], [-1.679, 7.156, -14.484], [-6.684, -1.596, -14.512], [-0.456, 0.623, -14.485], [-0.472, 4.943, -14.52], [-5.426, 0.638, -14.464], [-4.228, -1.53, -14.427], [-5.422, 4.882, -14.421], [-6.707, 2.676, -14.016], [-2.71, 6.468, -12.628], [-1.193, 3.986, -12.454], [-4.86, 2.721, -12.351], [-5.139, -0.311, -12.304], [-0.196, 0.257, -12.209], [-6.733, 2.715, -11.986], [-4.182, 1.26, -11.522], [-1.639, 5.705, -11.338], [-4.066, -1.623, -11.327], [-6.836, -0.136, -11.364], [-1.766, -0.201, -11.249], [-6.706, -2.876, -11.164], [-1.578, 2.757, -11.152], [-4.515, 3.963, -11.088], [-7.412, 1.432, -10.421], [-2.514, 1.34, -10.407], [-5.036, 5.687, -10.342], [-0.03, 2.791, -9.938], [-2.467, 7.185, -9.835], [-4.896, 2.974, -9.444], [-5.889, 1.458, -9.169], [-0.693, 7.054, -9.093], [-3.436, 5.715, -9.074], [-3.285, 0.089, -9.056], [-0.687, 4.442, -9.013], [-5.755, -1.575, -9.028], [-0.997, 1.398, -8.955], [-3.173, 2.722, -8.958], [-5.77, 4.473, -8.868], [-4.989, -0.042, -8.177], [-2.418, 4.339, -8.165], [-0.048, -0.004, -8.108], [-0.011, 5.732, -7.557], [-2.464, 1.448, -7.531], [-5.003, -2.875, -7.497], [-4.234, 1.317, -6.804], [-6.474, -0.0, -6.788], [-6.709, 2.975, -6.792], [-1.74, 5.644, -6.782], [-1.525, -0.027, -6.753], [-3.998, 4.3, -6.773], [-4.214, -1.316, -6.771], [-1.715, 3.026, -6.743], [-6.737, -3.008, -6.706], [0.008, 2.889, -5.891], [-2.495, -1.449, -5.885], [-4.986, 2.87, -5.892], [-4.98, 0.005, -5.313], [-7.478, -4.306, -5.278], [-2.495, 4.303, -5.31], [-3.246, -0.124, -4.518], [-0.767, 1.574, -4.498], [-3.473, 2.865, -4.516], [-5.735, 4.186, -4.512], [-3.252, 5.877, -4.518], [-5.956, -1.437, -4.514], [-0.749, 4.199, -4.52], [-5.746, 1.567, -4.52], [-0.973, 7.189, -4.513], [-2.492, 1.439, -3.657], [-4.984, -2.878, -3.657], [0.0, 5.755, -3.657], [0.0, 2.878, -3.064], [-2.492, -1.439, -3.064], [-4.984, 2.878, -3.064], [-6.72, 0.128, -2.24], [-1.736, 2.75, -2.24], [-6.498, -2.878, -2.24], [-1.736, 0.128, -2.24], [-4.228, -1.567, -2.24], [-1.513, 5.755, -2.24], [-4.228, 4.445, -2.24], [-6.72, 2.75, -2.24], [-4.005, 1.439, -2.24], [-4.984, 0.0, -1.417], [-7.476, -4.316, -1.417], [-2.492, 4.316, -1.417], [-2.492, 1.439, -0.823], [-4.984, 5.755, -0.823], [-7.476, 1.439, -0.823], [-0.757, 1.311, 0.0], [-5.741, -1.311, 0.0], [-0.979, 4.316, 0.0], [-3.249, 5.627, 0.0], [-0.757, 7.322, 0.0], [-3.471, 0.0, 0.0], [-5.741, 1.311, 0.0], [-3.249, 3.006, 0.0], [-5.963, 4.316, 0.0], [0.0, 2.878, 0.823], [-2.492, -1.439, 0.823], [-4.984, 2.878, 0.823], [-4.984, 0.0, 1.417], [-7.476, -4.316, 1.417], [-2.492, 4.316, 1.417], [-4.228, 1.567, 2.24], [-6.72, -0.128, 2.24], [-4.005, -1.439, 2.24], [-6.72, -2.75, 2.24], [-1.736, -0.128, 2.24], [-6.498, 2.878, 2.24], [-1.736, 5.884, 2.24], [-4.228, 4.188, 2.24], [-1.513, 2.878, 2.24], [-2.492, 1.439, 3.064], [-4.984, -2.878, 3.064], [0.0, 5.755, 3.064], [0.0, 2.878, 3.657], [-2.492, -1.439, 3.657], [-4.984, 2.878, 3.657], [-5.746, -1.567, 4.51], [-3.247, 0.125, 4.511], [-5.959, 1.442, 4.509], [-0.759, 7.064, 4.503], [-5.738, 4.444, 4.504], [-0.978, 1.443, 4.504], [-3.255, 2.745, 4.503], [-0.747, 4.442, 4.502], [-3.471, 5.764, 4.502], [-4.984, -0.0, 5.312], [-7.477, -4.317, 5.294], [-2.49, 4.318, 5.284], [-2.5, 1.435, 5.898], [-4.988, -2.87, 5.896], [0.013, 5.754, 5.896], [-1.721, 5.616, 6.73], [-4.002, 4.329, 6.734], [-1.746, 3.002, 6.737], [-6.719, 3.006, 6.75], [-1.514, 0.002, 6.751], [-6.719, -3.002, 6.757], [-4.234, -1.302, 6.763], [-6.487, 0.003, 6.769], [-4.233, 1.305, 6.769], [-2.484, 7.177, 7.488], [-4.978, 2.894, 7.505], [-0.013, 2.882, 7.508], [-2.49, 4.311, 8.126], [-0.003, 0.008, 8.147], [-4.98, 0.002, 8.181], [-3.254, 5.894, 8.942], [-0.744, 4.195, 8.965], [-3.467, 2.863, 8.967], [-0.943, 7.188, 8.99], [-5.751, 4.208, 8.997], [-0.777, 1.556, 9.013], [-3.246, -0.068, 9.05], [-5.918, -1.463, 9.054], [-5.785, 1.541, 9.063], [-4.942, 5.734, 9.889], [-0.029, 5.731, 9.91], [-2.502, 1.481, 9.941], [-2.476, -1.404, 10.248], [-4.999, 2.858, 10.281], [-7.457, -1.447, 10.281], [-1.57, 5.812, 11.157], [-4.232, 4.375, 11.156], [-1.671, 2.809, 11.206], [-1.659, 0.054, 11.283], [-4.093, -1.647, 11.262], [-6.616, -2.87, 11.322], [-6.669, 2.876, 11.324], [-4.017, 1.58, 11.329], [-6.841, 0.06, 11.312], [-2.506, 4.348, 12.012], [-7.473, -4.297, 12.186], [-3.833, -1.936, 13.014], [-7.324, 0.046, 13.066], [-3.723, 2.086, 13.085], [-2.288, -0.05, 13.094], [-6.292, 2.293, 13.117], [-1.392, 6.228, 13.111], [-4.748, 4.327, 13.115], [-6.283, -2.297, 13.133], [-1.328, 2.337, 13.146], [-4.984, 0.048, 13.142], [-0.018, 7.279, 15.025], [-1.183, 0.744, 15.056], [-4.985, -1.469, 15.076], [-6.178, 4.963, 15.074], [-3.676, 0.703, 15.097], [-4.93, 2.866, 15.087], [-6.204, 0.771, 15.102], [-2.462, -1.475, 15.095], [-3.655, 5.016, 15.108], [-2.451, 2.867, 15.188], [-7.44, -1.451, 15.17], [-1.198, 4.995, 15.159], [-3.709, -0.75, 17.133], [-7.428, -2.926, 17.141], [-3.706, 3.558, 17.168], [-7.443, 1.39, 17.16], [-6.178, -0.749, 17.171], [-2.429, 1.381, 17.17], [-6.199, 3.525, 17.128], [-2.462, 5.716, 17.175], [-1.212, 3.56, 17.205], [-4.942, 1.392, 17.167], [-1.213, 7.86, 17.12], [-4.959, 5.704, 17.122], [-3.717, 6.379, 19.206], [-7.44, 4.224, 19.181], [-3.685, 2.069, 19.205], [-7.434, -0.095, 19.239], [-6.187, -2.249, 19.207], [-2.449, -0.102, 19.189], [-6.184, 2.064, 19.207], [-2.451, 4.234, 19.232], [-1.206, 2.067, 19.221], [-4.949, -0.09, 19.218], [-1.208, 6.381, 19.206], [-4.96, 4.226, 19.196], [-3.707, 4.881, 21.273], [-7.432, 2.731, 21.251], [-3.698, 0.571, 21.255], [-7.44, -1.59, 21.3], [-6.184, 4.887, 21.251], [-2.453, 7.055, 21.231], [-6.19, 0.584, 21.278], [-2.438, 2.748, 21.268], [-1.212, 0.569, 21.234], [-4.967, -1.579, 21.264], [-1.205, 4.91, 21.287], [-4.947, 2.742, 21.25]]}, "structure_relaxed_in_r2scan": {"lattice_angstrom": [[0.0, 8.633, 0.0], [-7.476, -4.317, 0.0], [-0.721, -2.867, 39.725]], "species": ["Ni", "Ni", "V", "Ni", "Ni", "V", "V", "Ni", "Ni", "Ni", "Ni", "V", "Ni", "Ni", "V", "V", "Ni", "V", "Ni", "Ni", "Ni", "Ni", "Ni", "V", "V", "Ga", "V", "Ga", "Ga", "O", "O", "O", "O", "O", "O", "O", "O", "O", "Ga", "Ga", "Ga", "Ga", "Ga", "Ga", "O", "O", "O", "O", "O", "O", "O", "O", "O", "Ga", "Ga", "Ga", "Ga", "Ga", "Ga", "O", "O", "O", "O", "O", "O", "O", "O", "O", "Ga", "Ga", "Ga", "Ga", "Ga", "Ga", "O", "O", "O", "O", "O", "O", "O", "O", "O", "Ga", "Ga", "Ga", "Ga", "Ga", "Ga", "O", "O", "O", "O", "O", "O", "O", "O", "O", "Ga", "Ga", "Ga", "Ga", "Ga", "Ga", "O", "O", "O", "O", "O", "O", "O", "O", "O", "Ga", "Ga", "Ga", "Ga", "Ga", "Ga", "O", "O", "O", "O", "O", "O", "O", "O", "O", "Ga", "Ga", "Ga", "Ga", "Ga", "Ga", "O", "O", "O", "O", "O", "O", "O", "O", "O", "Ga", "Ga", "Ga", "Ga", "Ga", "Ga", "O", "O", "O", "O", "O", "O", "O", "O", "O", "Ga", "Ga", "Ga", "Ga", "Ga", "Ga", "O", "O", "O", "O", "O", "O", "O", "O", "O", "Ga", "Ga", "Ga", "Ga", "Ga", "Ga", "O", "O", "O", "O", "O", "O", "O", "O", "O", "Ga", "V", "V", "V", "V", "Ni", "Ni", "Ni", "Ni", "Ni", "Ni", "Ni", "V", "Ni", "Ni", "Ni", "V", "Ni", "Ni", "Ni", "V", "Ni", "V", "Ni", "V", "V", "V", "V", "Ni", "Ni", "Ni", "Ni", "Ni", "Ni", "Ni", "Ni", "V", "V", "V", "V", "Ni", "Ni", "Ni", "Ni", "Ni", "Ni", "Ni", "Ni", "V", "V", "V", "V", "Ni", "Ni", "Ni", "Ni", "Ni", "Ni", "Ni", "Ni"], "cartesian_positions_angstrom": [[-4.22, 4.216, -16.491], [-1.707, 4.222, -16.5], [-2.965, 2.039, -16.498], [-1.732, -0.085, -16.487], [-0.474, 2.024, -16.505], [-2.976, 6.377, -16.455], [-6.709, -0.104, -16.469], [-4.228, -0.105, -16.463], [-0.472, 6.396, -16.436], [-5.455, -2.296, -16.464], [-5.47, 2.062, -16.413], [-6.684, 4.15, -16.376], [-1.69, 2.715, -14.481], [-4.2, 2.771, -14.465], [-2.977, 4.783, -14.433], [-2.981, 0.582, -14.457], [-1.718, 7.132, -14.478], [-6.721, -1.638, -14.5], [-0.503, 0.58, -14.456], [-0.522, 4.942, -14.461], [-5.458, 0.63, -14.4], [-4.27, -1.552, -14.403], [-5.462, 4.863, -14.396], [-6.765, 2.652, -13.994], [-2.71, 6.407, -12.661], [-1.237, 3.953, -12.439], [-4.854, 2.718, -12.319], [-5.138, -0.326, -12.277], [-0.224, 0.313, -12.215], [-6.705, 2.671, -11.942], [-4.192, 1.268, -11.449], [-1.674, 5.766, -11.233], [-4.052, -1.617, -11.268], [-6.839, -0.146, -11.296], [-1.744, -0.154, -11.183], [-6.716, -2.876, -11.104], [-1.595, 2.795, -11.066], [-4.487, 3.973, -11.048], [-7.418, 1.447, -10.431], [-2.521, 1.349, -10.382], [-5.032, 5.686, -10.337], [-0.024, 2.806, -9.915], [-2.469, 7.17, -9.884], [-4.899, 2.97, -9.452], [-5.901, 1.467, -9.108], [-0.699, 7.057, -9.042], [-3.454, 5.726, -8.997], [-3.265, 0.087, -9.002], [-0.684, 4.441, -8.951], [-5.754, -1.576, -8.976], [-0.993, 1.421, -8.895], [-3.194, 2.726, -8.896], [-5.767, 4.458, -8.83], [-4.979, -0.038, -8.174], [-2.418, 4.343, -8.163], [-0.048, -0.003, -8.111], [-0.011, 5.741, -7.565], [-2.462, 1.445, -7.523], [-4.991, -2.87, -7.504], [-4.228, 1.314, -6.758], [-6.472, 0.014, -6.751], [-6.717, 2.976, -6.744], [-1.734, 5.638, -6.738], [-1.517, -0.018, -6.71], [-4.002, 4.314, -6.718], [-4.218, -1.312, -6.725], [-1.72, 3.022, -6.699], [-6.722, -3.005, -6.673], [0.014, 2.893, -5.896], [-2.492, -1.449, -5.885], [-4.985, 2.874, -5.889], [-4.978, 0.007, -5.318], [-7.476, -4.307, -5.287], [-2.493, 4.305, -5.312], [-3.249, -0.126, -4.489], [-0.76, 1.57, -4.471], [-3.472, 2.872, -4.485], [-5.741, 4.184, -4.481], [-3.246, 5.878, -4.488], [-5.956, -1.43, -4.486], [-0.751, 4.197, -4.491], [-5.74, 1.566, -4.491], [-0.975, 7.195, -4.483], [-2.492, 1.439, -3.657], [-4.984, -2.878, -3.657], [0.0, 5.755, -3.657], [0.0, 2.878, -3.064], [-2.492, -1.439, -3.064], [-4.984, 2.878, -3.064], [-6.72, 0.128, -2.24], [-1.736, 2.75, -2.24], [-6.498, -2.878, -2.24], [-1.736, 0.128, -2.24], [-4.228, -1.567, -2.24], [-1.513, 5.755, -2.24], [-4.228, 4.445, -2.24], [-6.72, 2.75, -2.24], [-4.005, 1.439, -2.24], [-4.984, 0.0, -1.417], [-7.476, -4.316, -1.417], [-2.492, 4.316, -1.417], [-2.492, 1.439, -0.823], [-4.984, 5.755, -0.823], [-7.476, 1.439, -0.823], [-0.757, 1.311, 0.0], [-5.741, -1.311, 0.0], [-0.979, 4.316, 0.0], [-3.249, 5.627, 0.0], [-0.757, 7.322, 0.0], [-3.471, 0.0, 0.0], [-5.741, 1.311, 0.0], [-3.249, 3.006, 0.0], [-5.963, 4.316, 0.0], [0.0, 2.878, 0.823], [-2.492, -1.439, 0.823], [-4.984, 2.878, 0.823], [-4.984, 0.0, 1.417], [-7.476, -4.316, 1.417], [-2.492, 4.316, 1.417], [-4.228, 1.567, 2.24], [-6.72, -0.128, 2.24], [-4.005, -1.439, 2.24], [-6.72, -2.75, 2.24], [-1.736, -0.128, 2.24], [-6.498, 2.878, 2.24], [-1.736, 5.884, 2.24], [-4.228, 4.188, 2.24], [-1.513, 2.878, 2.24], [-2.492, 1.439, 3.064], [-4.984, -2.878, 3.064], [0.0, 5.755, 3.064], [0.0, 2.878, 3.657], [-2.492, -1.439, 3.657], [-4.984, 2.878, 3.657], [-5.741, -1.564, 4.477], [-3.252, 0.128, 4.477], [-5.961, 1.437, 4.476], [-0.755, 7.068, 4.469], [-5.744, 4.447, 4.469], [-0.979, 1.437, 4.471], [-3.25, 2.749, 4.471], [-0.754, 4.444, 4.469], [-3.472, 5.759, 4.47], [-4.984, 0.0, 5.315], [-7.477, -4.316, 5.299], [-2.491, 4.319, 5.295], [-2.497, 1.438, 5.9], [-4.99, -2.871, 5.897], [0.009, 5.754, 5.898], [-1.73, 5.62, 6.692], [-4.002, 4.323, 6.691], [-1.738, 3.009, 6.699], [-6.713, 3.009, 6.704], [-1.517, -0.005, 6.709], [-6.728, -2.997, 6.71], [-4.229, -1.301, 6.718], [-6.492, -0.003, 6.724], [-4.236, 1.311, 6.721], [-2.489, 7.177, 7.493], [-4.975, 2.894, 7.5], [-0.013, 2.884, 7.515], [-2.488, 4.316, 8.142], [-0.007, 0.005, 8.143], [-4.984, 0.005, 8.177], [-3.269, 5.892, 8.908], [-0.742, 4.209, 8.94], [-3.463, 2.858, 8.922], [-0.954, 7.178, 8.935], [-5.744, 4.216, 8.93], [-0.781, 1.562, 8.953], [-3.246, -0.074, 8.99], [-5.93, -1.458, 8.995], [-5.784, 1.546, 8.998], [-4.973, 5.741, 9.901], [-0.014, 5.755, 9.938], [-2.489, 1.466, 9.932], [-2.467, -1.393, 10.226], [-5.028, 2.873, 10.243], [-7.454, -1.462, 10.266], [-1.589, 5.811, 11.138], [-4.239, 4.37, 11.113], [-1.666, 2.803, 11.171], [-1.676, 0.052, 11.225], [-4.093, -1.651, 11.203], [-6.599, -2.876, 11.251], [-6.681, 2.852, 11.235], [-4.003, 1.606, 11.248], [-6.858, 0.052, 11.272], [-2.512, 4.343, 12.001], [-7.49, -4.29, 12.325], [-3.837, -1.925, 12.958], [-7.333, 0.089, 13.031], [-3.729, 2.075, 12.987], [-2.335, -0.042, 13.065], [-6.28, 2.299, 13.072], [-1.356, 6.264, 13.076], [-4.78, 4.3, 13.05], [-6.265, -2.307, 13.093], [-1.33, 2.319, 13.1], [-4.992, 0.057, 13.177], [-0.023, 7.21, 14.999], [-1.177, 0.671, 14.981], [-4.978, -1.539, 15.055], [-6.176, 4.898, 14.98], [-3.67, 0.64, 15.115], [-4.927, 2.798, 15.027], [-6.212, 0.711, 15.108], [-2.47, -1.53, 15.06], [-3.64, 4.947, 15.029], [-2.447, 2.796, 15.143], [-7.435, -1.511, 15.123], [-1.206, 4.942, 15.12], [-3.714, -0.811, 17.114], [-7.426, -2.974, 17.09], [-3.705, 3.515, 17.122], [-7.449, 1.352, 17.137], [-6.178, -0.784, 17.135], [-2.421, 1.346, 17.132], [-6.199, 3.478, 17.074], [-2.465, 5.67, 17.121], [-1.212, 3.525, 17.155], [-4.939, 1.365, 17.13], [-1.228, 7.819, 17.073], [-4.976, 5.645, 17.064], [-3.72, 6.392, 19.148], [-7.439, 4.238, 19.122], [-3.678, 2.076, 19.168], [-7.427, -0.097, 19.215], [-6.176, -2.246, 19.155], [-2.438, -0.093, 19.146], [-6.179, 2.066, 19.169], [-2.444, 4.237, 19.181], [-1.209, 2.071, 19.176], [-4.957, -0.08, 19.176], [-1.217, 6.38, 19.152], [-4.964, 4.223, 19.141], [-3.704, 4.942, 21.202], [-7.429, 2.785, 21.187], [-3.686, 0.625, 21.2], [-7.436, -1.556, 21.255], [-6.175, 4.93, 21.201], [-2.447, 7.098, 21.178], [-6.182, 0.637, 21.242], [-2.429, 2.803, 21.233], [-1.215, 0.611, 21.188], [-4.971, -1.528, 21.218], [-1.208, 4.959, 21.245], [-4.943, 2.79, 21.203]]}}], "notes_on_the_results": {"notes": ["at electron barriers under 0.27 eV the Fermi level is inside r²SCAN's own conduction band, whose electrons may hold the barrier up", "in 1 of its 4 cells the two crystals have mixed, so the interface isn't abrupt: the barrier there is that of the mixed layer found, and not of the contact's own crystal and face, and the interface energy includes the heat of that reaction, as far as this thin cell and short search let it go", "the search could add or remove atoms at the chemical potentials given, as if from a reservoir, and the interface energy includes what that gained; had the two crystals been their only source, with pure elements left over, the same cells would give 1.90 J/m², or less if those elements reacted in turn"]}, "run_times": ["structure search with the learned potential PET-MAD, 6 runs (140 to 253 atoms): 826 to 1,208 s each on 16 vCPUs (AMD EPYC, Intel Xeon).", "r²SCAN relaxation in our DFT code, 4 runs (140 to 253 atoms): 395 to 748 s each on 16 vCPUs (Intel Xeon).", "r²SCAN single point in our DFT code (141 atoms): 919 s on 16 vCPUs (Intel Xeon).", "r²SCAN single point in our DFT code (140 atoms): 279 s on 16 vCPUs (Intel Xeon).", "r²SCAN single point in our DFT code, 2 runs (248 to 253 atoms): 390 to 496 s each on 60 vCPUs (Intel Xeon)."]}